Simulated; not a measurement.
{"formula": "TiTaWRh", "space_group": "P4mm", "property": "electric field gradients and quadrupole couplings", "method": {"name": "r²SCAN", "program": "dft", "known_error": "In our tests on 74 crystals, 83 quadrupole couplings of various elements lay typically 10% from the measured ones, and within 25% four times in five, though small ones can be far off."}, "notes": ["The gradients are for atoms at rest. Vzz is the tensor's principal value of largest size. A coupling is the size of eQVzz/h, for the isotope's tabulated quadrupole moment Q (Stone, IAEA, INDC(NDS)-0833, 2021).", "Spin–orbit coupling is left out, which can move the gradients at and beside Ta and W. In our tests it moved some heavy elements' by next to nothing, and Bi's in Bi₂Se₃ by over half.", "We haven't compared a gradient at W with measurement, so the known error doesn't cover it."], "caution": "Some of these results are doubtful; see the notes after them.", "values": {"sites": {"Ti": {"Vzz_1e21_V_per_m2": 0.08, "asymmetry": 0.0, "Vzz_axis": "along c", "isotope": "49Ti", "quadrupole_coupling_size_MHz": 0.464, "highest_NQR_line_MHz": 0.1}, "Ta": {"Vzz_1e21_V_per_m2": 2.39, "asymmetry": 0.0, "isotope": "181Ta", "quadrupole_coupling_size_MHz": 183, "highest_NQR_line_MHz": 39.2}, "W": {"Vzz_1e21_V_per_m2": 20.4, "asymmetry": 0.0}, "Rh": {"Vzz_1e21_V_per_m2": -8.51, "asymmetry": 0.0}}}, "structure": {"cell": {"a": 3.171, "c": 6.301}, "sites": [["Ti", "1a", 0, 0, 0], ["Ta", "1a", 0, 0, 0.4931], ["W", "1b", 0.5, 0.5, 0.2443], ["Rh", "1b", 0.5, 0.5, 0.7496]], "relaxed_in": "r²SCAN", "starting_structure": "a calculated one from the Alexandria database"}, "ground_state": {"method": "r²SCAN", "program": "dft", "energy_above_hull_meV_per_atom": 56, "magnetic_order": "none"}, "notes_on_the_results": {"notes": ["At Ta, W and Rh, a coarser mesh of k-points may change the gradient by up to a quarter, or by 0.04 × 10²¹ V/m² where it is small."]}, "run_times": {"this_property": ["r²SCAN single point with electric field gradients (4 atoms, 15,552 k-points): 27 s on 16 vCPUs (AMD EPYC).", "r²SCAN single point with electric field gradients (4 atoms, 5,832 k-points): 36 s on 4 vCPUs (AMD EPYC).", "Together these used 9.6 vCPU-minutes."]}}